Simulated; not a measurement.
{"formula": "Cs4PbCl6", "space_group": "R-3c", "property": "lattice thermal conductivity", "of": {"temperature_K": 300}, "method": {"name": "the phonons' Boltzmann equation with three-phonon, four-phonon and isotope scattering, and wave-like tunnelling between branches, on forces from r²SCAN+rVV10", "program": "The DFT code, phono3py 4.13 and FourPhonon 1.3, with our own scripts for the force constants", "known_error": "In our tests near 300 K, some in PBEsol, crystals that were too anharmonic for this method or had imaginary modes came out at 0.3 to 4 times the measured value."}, "notes": ["The crystal is taken as perfectly ordered, and any mixing of its elements on one kind of site, as in a solid solution, would usually lower the conductivity, and greatly if their masses differ widely.", "An element's sites are numbered in the order in which the structure lists them.", "Wavevectors q are in the reciprocal axes of the conventional cell.", "The vibrations are calculated without spin–orbit coupling, which can shift them with such heavy atoms.", "The remaining notes are on the crystal's structure and ground state.", "Without spin–orbit coupling, the gap in r²SCAN+rVV10 of a halide of Tl or Pb is typically about 10% too narrow.", "With spin–orbit coupling a gap in r²SCAN+rVV10 is usually too narrow, so it needn't be nearer the real one than the gap without."], "caution": "Some of these results are doubtful; see the notes after them.", "values": {"conductivity_W_per_m_K": null}, "structure": {"cell": {"a": 13.037, "c": 16.576}, "sites": [["Cs", "6a", 0, 0, 0.25], ["Cs", "18e", 0.3738, 0, 0.25], ["Pb", "6b", 0, 0, 0], ["Cl", "36f", 0.0278, 0.1928, 0.3986]], "relaxed_in": "r²SCAN+rVV10", "starting_structure": "a calculated one from the Materials Project"}, "ground_state": {"method": "r²SCAN+rVV10", "program": "dft", "energy_above_hull_meV_per_atom": 0, "magnetic_order": "none"}, "notes_on_the_results": {"notes": ["The conductivity isn't settled, since in displacements as large as thermal motion's at 300 K the cubic forces are 34.2% of the harmonic ones, and we trust force constants of the lattice at rest only up to 30%. The fitted force constants give no imaginary phonon.", "Its phonons' widths are on average 8.4% of their frequencies, where we trust this perturbation theory only up to 8%. The solution itself came to 0.35 W/(m K), as a mean over directions. That and the figures below may be far off, and count as no values. In our tests, crystals that were too anharmonic mostly came out at 0.4 to 0.9 times their measured conductivities, but CuI at 4 times. The force constants were fitted to the forces in 64 randomly displaced supercells, with Born charges found by perturbation theory with r²SCAN.", "By direction, the solution came to 0.31 W/(m K) in the plane of a and b, and 0.43 along c.", "The heat capacity is 1.10 MJ/(m³ K). In displacements as large as classical thermal motion's, the cubic forces are 34% of the harmonic ones. The strongest bonds set that figure, which says little of a loosely held atom. Over all the modes, most of which carry little heat, the phonons' widths are on average 8.4% of their frequencies. Four-phonon collisions make 12% of the scattering of those that carry the heat.", "Half of the heat is carried by phonons below 21 cm⁻¹, and nine tenths below 56, in a spectrum that reaches 200. Half is carried by free paths of over 7.7 nm, in modes that hold 0.82% of the heat capacity. Half is carried by phonons that are faster than 1.3 km/s, and half by those that live longer than 5.9 ps. These medians follow whichever modes still carry the heat, so more scattering can raise them.", "By frequency, in steps of 20 cm⁻¹ from zero, the shares of the heat are 48, 35, 9, 2, 0, 1 and 3%, with 3% above 140. By branch, counted from the lowest at each wavevector, the first 6 carry 19, 20, 23, 6, 10 and 3%, and the other 60 together 21%.", "These are the 8 modes with the largest shares of the heat on this mesh of 375 wavevectors, each with its number of equivalent wavevectors, its frequency, speed and lifetime, and their joint share: branch 3 at q = (1/5, 0, 0), ×6, 15 cm⁻¹, 2.4 km/s, 17 ps, 7.4%; branch 3 at q = (0, 0, 1/5), ×2, 12 cm⁻¹, 2.9 km/s, 33 ps, 4.4%; branch 3 at q = (1/5, 0, 1/5), ×6, 19 cm⁻¹, 2.5 km/s, 8.6 ps, 3.3%; branch 2 at q = (1/5, 0, 0), ×6, 10 cm⁻¹, 1.6 km/s, 17 ps, 3.3%; branch 3 at q = (0, 1/5, 1/5), ×6, 19 cm⁻¹, 2.5 km/s, 8.2 ps, 3.0%; branch 1 at q = (1/5, 0, 1/5), ×6, 10 cm⁻¹, 1.4 km/s, 18 ps, 2.2%; branch 1 at q = (1/5, 0, 0), ×6, 8 cm⁻¹, 1.3 km/s, 17 ps, 2.2%; branch 2 at q = (0, 1/5, 1/5), ×6, 10 cm⁻¹, 1.3 km/s, 21 ps, 2.1%. The modes nearest Γ also stand for the longer waves that the mesh misses, so their shares, and those of the lowest frequencies, depend on the mesh.", "It would be 9% higher without four-phonon scattering, the same with one isotope of each element, and the same by relaxation times. Tunnelling between modes gives 38% of it, or 0.13 W/(m K), which is left out of the shares of the heat above. Our own correction for the longest sound waves, which phono3py's mesh samples poorly, gives 8% of the conductivity. In grains of 100 nm, whose walls scatter every phonon, it is 0.32 W/(m K), or 91% as much. That includes 0.13 W/(m K) of tunnelling, which was calculated again with the walls' scattering added to the modes' widths. Of the heat in those grains, tunnelling aside, half is carried below 24 cm⁻¹ and nine tenths below 60, and the lowest three branches carry 57%. With tunnelling, the conductivity within such a grain is 0.28 W/(m K) along a, 0.28 along b and 0.39 along c. Tunnelling isn't calculated again for the mean values without four-phonon scattering and with one isotope of each element, but is held at 0.13 W/(m K).", "By the fitted force constants, the lowest optical mode at Γ is 23 cm⁻¹, with 83% of its kinetic energy on Cs (63% on Cs1 and 20% on Cs2) and 17% on Cl; and the lowest mode of the waves that double the cell, at q = (1/2, 0, 1/2), is 22 cm⁻¹, with 68% of its kinetic energy on Cs (37% on Cs2 and 31% on Cs1), 18% on Cl and 15% on Pb. Under 40 cm⁻¹ the fit can be off by tens of cm⁻¹, and can hide a weak instability. A mode can be low because its atoms are heavy, so these shares needn't show which atom is held most loosely.", "At 300 K its phonons are strongly damped. Heat then also shifts their frequencies, which is left out, and can change the value by a third or more.", "A separate calculation of its harmonic spectrum, by frozen waves, found no imaginary mode at its own wavevectors."]}, "run_times": {"this_property": ["Drawing of randomly displaced supercells: 2 s on 4 vCPUs (AMD EPYC).", "r²SCAN+rVV10 single point, 68 runs: from 10 s (66 atoms, 1 k-point) to 53 s (110 atoms, 4 k-points) on 16 vCPUs, summing to 21 min.", "r²SCAN DFPT permittivity and Born charges with their ground state (22 atoms, 3×3×3 k-mesh, further k-points of its own for the field's response): 20 s on 16 vCPUs (AMD EPYC).", "phono3py and FourPhonon, phonon Boltzmann transport with three-phonon scattering and randomly sampled four-phonon processes, after a fit of force constants to given forces (22 atoms, 375 three-phonon q-points): 4.8 min on 16 vCPUs (AMD EPYC).", "Together these used 7.0 vCPU-hours."]}}